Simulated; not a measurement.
{"formula": "Sr2Ir3AgGa4", "space_group": "P-4m2", "property": "orbital make-up of the electronic states", "method": {"name": "r²SCAN, with Löwdin's projections of the states", "program": "our DFT code", "known_error": "In our tests on 61 crystals, our DFT code and VASP agreed within 0.05 eV on a centre and 1 point on a share nine times in ten, but another choice of orbitals often changes a share by 10 to 60% of itself, and typically moves a centre by 0.1 eV, or by 0.3 for an early metal's d and 0.7 for a metal's p."}, "notes": ["Our DFT code projects the states on free atoms' orbitals, made orthogonal by Löwdin's method, and our own script averages over energy, so counts and shares are approximate.", "A shell's centre is the mean energy of the middle 80% of its filled states, over all its element's atoms, and its marks are the means around their 10% and 90% points. Its count includes its share of the bonds, so a formally empty shell has one too.", "Energies are from the Fermi level, and states are counted down to −12 eV, or −17 for Ga 4s and Ga 4p. A shell may have gaps between its marks, so its centre is a mean and needn't be a level. Weight in a distant band can pull a mark far out, and the centre too.", "Densities of states are of both spins, and are converged to about 5%, except beside narrow peaks and in dips. Those at the Fermi level are averaged over about 0.1 eV, so beside a steep edge they take in its tail.", "The rest of the states lies in shells that aren't named, such as most elements' outer s, or in no orbital, as between the atoms. Most metals' empty p shells aren't projected on, so their neighbours' counts and shares take in part of that weight.", "The empty d shell of Sr is projected on for the shares, and not for the counts.", "The d shell of Sr is wide enough to take in part of the neighbours' states, so its weight at the Fermi level can be too high.", "These states are calculated without spin–orbit coupling, which would split Ir 5d."], "values": {"filled_shells": {"Ir 5d": {"electrons_per_atom": 8.3, "centre_eV": -2.44, "lower_mark_eV": -4.2, "upper_mark_eV": -1.2}, "Ag 4d": {"electrons_per_atom": 9.7, "centre_eV": -5.68, "lower_mark_eV": -6.6, "upper_mark_eV": -4.4}, "Ga 4s": {"electrons_per_atom": 1.3, "centre_eV": -6.86, "lower_mark_eV": -8.7, "upper_mark_eV": -2.5}, "Ga 4p": {"electrons_per_atom": 2.3, "centre_eV": -3.25, "lower_mark_eV": -6.5, "upper_mark_eV": -0.7}}, "states_at_the_fermi_level_per_eV_per_atom": 0.44, "mean_states_per_eV_per_atom_in_ranges_from_the_fermi_level": {"−1.5 to 0 eV": 0.44, "−0.3 to 0 eV": 0.4, "0 to 0.3 eV": 0.47, "0 to 1.5 eV": 0.49}, "shares_at_the_fermi_level_percent": {"Ga 4p": 37, "Ir 5d": 33, "Sr 4d": 14, "Ga 4s": 5, "Ag 4d": 2, "the rest": 9}, "states_at_the_fermi_level_per_eV_per_atom_of_its_element": {"Sr 4d": 0.31, "Ir 5d": 0.49, "Ag 4d": 0.078, "Ga 4s": 0.057, "Ga 4p": 0.41}}, "structure": {"cell": {"a": 4.36, "c": 10.276}, "sites": [["Sr", "2g", 0, 0.5, 0.2523], ["Ir", "1a", 0, 0, 0], ["Ir", "2g", 0, 0.5, 0.626], ["Ag", "1b", 0.5, 0.5, 0], ["Ga", "1c", 0.5, 0.5, 0.5], ["Ga", "1d", 0, 0, 0.5], ["Ga", "2g", 0, 0.5, 0.869]], "relaxed_in": "r²SCAN", "starting_structure": "a calculated one from the Alexandria database"}, "ground_state": {"method": "r²SCAN", "program": "our DFT code", "energy_above_hull_meV_per_atom": 58, "magnetic_order": "none"}, "notes_on_the_results": {"notes": ["Within 1.5 eV of the Fermi level the density of states, per eV and atom and averaged over about 0.1 eV, is highest (0.70) at −1.40 eV. Within 1.5 eV of the Fermi level it is lowest (0.28) at −0.80 eV."]}, "run_times": {"this_property": ["Our DFT code, r²SCAN single point with density of states, 2 runs (10 atoms, 256 k-points, 1,575-point k-mesh for the density of states): 32 to 37 s each on 16 vCPUs (AMD EPYC).", "Of these, the runs added for the analysis of the shells (methods run: r²SCAN) used 9.9 vCPU-minutes.", "Of these, the runs added for the analysis of the Fermi level (methods run: r²SCAN) used 8.5 vCPU-minutes.", "A calculation may also rest on runs that weren't added for it."]}}